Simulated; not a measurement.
{"formula": "VBrCl2", "space_group": "P-1", "property": "effective masses", "method": {"name": "r²SCAN+U+rVV10 without spin–orbit coupling or phonons, as the bare bands' conductivity masses, averaged over each edge's carriers at 300 K", "program": "The DFT code and BoltzTraP2 26.3.1"}, "notes": ["A carrier's mass is the harmonic mean over directions.", "The distance to the next band is the least at one k-point, among the states within 0.1 eV of the edge.", "The moments are held in their order, which a real crystal may have lost at 300 K. Another order, even of nearly the same energy, can halve or double a heavy mass.", "Values are capped at 50 mₑ. A heavier mass is only rough, and the interpolation's noise can make it far too light.", "These masses can depend strongly on the U, and with the same U two codes differed by a quarter in one of our tests. Real carriers in such a crystal may hop as small polarons, which are left out.", "The remaining notes are on the crystal's structure and ground state.", "In our tests on five chlorides and bromides, the gap in r²SCAN with a U was up to 1.5 eV too narrow.", "r²SCAN+U+rVV10 can choose the wrong magnetic order, or give one to a crystal that really has none.", "With a U, an order of the d orbitals can distort a crystal far more than it really does."], "caution": "Some of these results are doubtful; see the notes after them.", "structure": {"cell": {"a": 6, "b": 6.212, "c": 6.215, "alpha": 61.7, "beta": 89.79, "gamma": 88.79}, "sites": [["V", "1a", 0, 0, 0], ["V", "1d", 0.5, 0, 0], ["Br", "2i", 0.2459, 0.6787, 0.321], ["Cl", "2i", 0.2442, 0.2927, 0.0109], ["Cl", "2i", 0.2604, 0.9884, 0.7071]], "relaxed_in": "r²SCAN+U+rVV10 (U = 1 eV on V)", "starting_structure": "a calculated one from the Open Quantum Materials Database"}, "values": {"electron_mass_mₑ": "over 50", "electron_masses_by_direction_mₑ": {"at 16° from [011]": 40, "at 16° from [1−11]": "over 50", "at 21° from [10−1]": "over 50"}, "electron_density_of_states_mass_mₑ": 27, "effective_density_of_conduction_states_at_300_K_per_cm3": 3.5e+21, "distance_to_the_next_conduction_band_of_its_spin_eV": 0.0, "hole_mass_mₑ": 5.1, "hole_masses_by_direction_mₑ": {"along a": 1.9, "at 11° from b": 24, "at 11° from the normal to the ab plane": 34}, "hole_density_of_states_mass_mₑ": 8.3, "effective_density_of_valence_states_at_300_K_per_cm3": 6e+20, "distance_to_the_next_valence_band_of_its_spin_eV": 0.0}, "ground_state": {"method": "r²SCAN+U+rVV10", "program": "dft", "energy_above_hull_meV_per_atom": 38, "magnetic_order": "antiferromagnetic"}, "notes_on_the_results": {"notes": ["Electrons: 39.7 mₑ at 16° from [011], 64 at 16° from [1−11] and 210 at 21° from [10−1], with a harmonic mean of 66. Their density-of-states mass, with all bands and valleys, is 26.7 mₑ. At the edge's own wavevector, the next band of its spin lies 0.03 eV higher. Among the states within 0.1 eV of the edge, that vertical distance falls to zero.", "The gap of these bands, 1.51 eV, is well under HSE06's, 2.82, but HSE06 can overstate the gaps of such compounds, so either may be the nearer.", "The magnetic cell is twice as large as the crystal's primitive cell. That folds the bands, so the next band can be the same one, brought from another wavevector.", "The remaining notes are on the crystal's structure and ground state.", "The crystal's relaxation began in space group Cmcm with 8 atoms in the primitive cell, and didn't keep that symmetry."], "on_the_method": {"known_error": "We have no test on magnets or on bands as narrow as its electrons' and holes', whose masses depend strongly on the functional and the U, and whose real carriers often hop as small polarons."}}, "run_times": {"this_property": ["r²SCAN+U+rVV10 single point with band energies, 5 runs (16 atoms, 96 k-points, spin-polarised): from 28 s (bands at 68 k-points) to 65 s (bands at 320 k-points) on 16 vCPUs (AMD EPYC), summing to 3.7 min.", "BoltzTraP2, band interpolation and Boltzmann transport (16 atoms, 14 bands, 410 irreducible k-points): 8 s on 4 vCPUs (AMD EPYC).", "Together these used 60 vCPU-minutes."]}}